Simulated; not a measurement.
{"formula": "Na4Tl3AgO8", "space_group": "C2/m", "property": "refractive index and optical absorption", "method": {"name": "r²SCAN by independent particles, moved to HSE06's gap, without excitons, local fields, phonons or spin–orbit coupling", "program": "dft", "known_error": "In our tests on 54 crystals with direct gaps over 1.2 eV, it missed the refractive index measured below the gap by 3% on average, while Abbe numbers were about a quarter too high, and absorption near the edge was often only half the measured."}, "notes": ["If p, d or f levels of Tl form a band edge, spin–orbit coupling mixes them, which can brighten a weak or forbidden transition, though not one that parity forbids, and can shrink the spread between polarisations.", "The onsets share the error of HSE06's gap. In our one test on a compound with trivalent Cu, Ag or Au, the mixed-valent AgO, HSE06's gap was a few tenths of an eV narrower than the measured one, though it often overstates other metals' gaps between d levels.", "The remaining notes are on the crystal's structure and ground state.", "In our tests on oxides and fluorides of Cu or Ag that is beyond divalent, the gap in r²SCAN was typically 45 to 65% narrower than HSE06's, which may itself be too wide."], "structure": {"cell": {"a": 11.907, "b": 6.516, "c": 6.558, "beta": 122.93}, "sites": [["Na", "2a", 0, 0, 0], ["Na", "2b", 0, 0.5, 0], ["Na", "4f", 0.25, 0.25, 0.5], ["Tl", "2c", 0, 0, 0.5], ["Tl", "4e", 0.25, 0.25, 0], ["Ag", "2d", 0, 0.5, 0.5], ["O", "4i", 0.2248, 0, 0.1976], ["O", "4i", 0.2339, 0, 0.7409], ["O", "8j", 0.0067, 0.2755, 0.7237]], "relaxed_in": "r²SCAN", "starting_structure": "a calculated one from the Alexandria database"}, "values": {"refractive_index_at_long_wavelengths": 2.24, "electronic_permittivity": 5.0, "refractive_index_at_589_nm": 2.54, "refractive_index_at_589_nm_by_polarisation": {"at 5° from a": 2.27, "nearly perpendicular to the ab plane": 2.61, "along b": 2.71}, "birefringence_at_long_wavelengths": 0.387, "birefringence_at_589_nm": 0.439, "abbe_number": null, "onset_of_direct_absorption_at_1_per_μm_eV": 2.17, "onset_above_band_gap_eV": 0.11, "onset_of_direct_absorption_at_10_per_μm_eV": 2.45, "direct_absorption_at_589_nm_per_μm": 0, "efficiency_of_an_ideal_solar_cell_0.5_μm_thick_by_direct_absorption_percent": 18.1}, "ground_state": {"method": "r²SCAN", "program": "dft", "energy_above_hull_meV_per_atom": 28, "magnetic_order": "none"}, "notes_on_the_results": {"notes": ["Every transition is moved up by 0.80 eV, which makes the least direct gap 2.14 eV, as in HSE06. The band gap in HSE06 is 2.06 eV, and without phonons nothing is absorbed between the two. The calculated cell is nearly 4 copies of a smaller one, whose bands it folds together, so the least direct gap here may be an indirect gap of that smaller cell.", "The transition across r²SCAN's least direct gap, at Γ in this cell's folded zone, is forbidden or nearly so: its Kane energy 2|p|²/m is under 0.01 eV. The first transition at that point whose mean Kane energy is 1 eV or more lies 0.99 eV higher.", "Some polarisation reaches 1 per μm at 2.15 eV, and at 2.34 eV all of them do, a spread of 0.20 eV. The first polarisation lies at 53° from a and the last at 28° from a, 81° apart.", "Up to 9 eV, the mean ε₂, smoothed by 0.1 eV, has peaks of 1.7 at 2.5 eV, 6.2 at 4.3 eV, 3.8 at 6.6 eV and 3.7 at 7.9 eV.", "The mean index doesn't rise from 656 nm to 486, where it is 2.42 and 2.40, so it has no Abbe number.", "Sunlight (AM1.5G) offers 13.4 mA/cm² above the band gap of 2.06 eV, of which a film 500 nm thick on a mirror, with no reflection at its front, absorbs 11.2 by direct transitions. With only the radiative loss of a perfect absorber with that gap, a film's efficiency would be 18.1%.", "In hindsight, the test on AgO probably shows no error of HSE06's."]}, "run_times": {"this_property": ["HSE06 single point with band energies (16 atoms, 4×4×4 k-mesh, bands at 1 k-point): 31 s on 16 vCPUs (Intel Xeon).", "r²SCAN single point with independent-particle optics (16 atoms, 72 k-points, 36-point k-mesh for the optics, 118 bands, k·p interpolation between the k-points): 70 s on 4 vCPUs (Intel Xeon).", "r²SCAN single point with independent-particle optics (16 atoms, 72 k-points, 1 k-point for the optics, 21 empty bands): 27 s on 4 vCPUs (Intel Xeon).", "Together these used 15 vCPU-minutes."]}}